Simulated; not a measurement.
{"formula": "ZrNb4", "space_group": "C2/m", "property": "Bader charges", "method": {"name": "r²SCAN, with Bader's analysis of the density", "program": "our DFT code", "known_error": "In our tests on over 100 crystals, our DFT code's and VASP's mean charges of an element differed by 0.01 e in the median, and by about 0.3 e at most, in perchlorates, where our DFT code's match a calculation with all the electrons."}, "notes": ["Sites are numbered by element in the order of the structure's list, and are given only where an element's atoms differ by 0.05 e or more.", "A Bader charge is not an oxidation state: in a salt it's usually smaller, and in an alloy it also counts how the atoms share the space.", "Our own script averages the atoms' charges, and gives any maximum of the density on a bond between two like atoms of a non-metal or metalloid to those atoms.", "Electrons between the atoms, as in an electride, count as an atom's unless the density has a maximum there."], "values": {"mean_charges_e": {"Zr": 0.76, "Nb": -0.19}, "charges_of_unlike_sites_e": {"Nb1": -0.08, "Nb2": -0.29}, "mean_basin_volumes_Å3": {"Zr": 16.6, "Nb": 19.5}}, "structure": {"cell": {"a": 13.957, "b": 4.645, "c": 2.946, "beta": 98.01}, "sites": [["Zr", "2a", 0, 0, 0], ["Nb", "4i", 0.2032, 0, 0.7986], ["Nb", "4i", 0.3958, 0, 0.5593]], "relaxed_in": "r²SCAN", "starting_structure": "a calculated one from the Alexandria database"}, "ground_state": {"method": "r²SCAN", "program": "our DFT code", "energy_above_hull_meV_per_atom": 64, "magnetic_order": "none"}, "notes_on_the_results": {"notes": ["The remaining notes are on the crystal's structure and ground state.", "The crystal's relaxation began in space group P-1 with 5 atoms in the primitive cell, and ended within 0.03 Å of the higher symmetry of space group C2/m."]}, "run_times": {"this_property": ["Our DFT code, r²SCAN single point with Bader charges (5 atoms, 972 k-points): 15 s on 16 vCPUs (AMD EPYC)."]}}